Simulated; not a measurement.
{"formula": "Ba2InNbO6", "space_group": "Fm-3m", "property": "doping limits", "method": {"name": "r²SCAN supercells of the charged native defects, at one k-point, relaxed in VASP, given their energies by single points in our DFT code, corrected for their size, and set against HSE06's band edges", "program": "VASP 6.6.1 for the supercells' structures, with our DFT code for their energies, our DFT code for the band edges and the permittivity, and pydefect 0.10.1 for the correction", "known_error": "Where two crystals' limits differed by 0.75 eV or more, the one with the lower value had reached the higher measured carrier density in 26 of 26 p-type pairs, mostly against three oxides, and 36 of 47 n-type ones, and in wide gaps the limits can be too hopeful by 0.7 eV or more. Those tests had VASP's energies for the supercells, and not our DFT code's. The cells weren't relaxed again in our DFT code, which would usually change the energies only slightly."}, "notes": ["A limit is the Fermi level at which the first of these native defects costs nothing, and says nothing of whether a dopant dissolves or is shallow.", "Aligned by the mean electrostatic potential, HSE06's valence-band top lies 0.76 eV below r²SCAN's, and its conduction-band bottom 0.37 eV above r²SCAN's, whose gap is 4.00 eV with the supercell's settings. HSE06 can make a gap this wide too narrow, and both limits too hopeful. In our tests the limits were up to 0.7 eV too hopeful in main-group oxides and nitrides, and the gaps fell shortest in salts, while those of titanates and a tantalate were about right. The chemical potentials are bounded by the crystal's competing phases, calculated in our DFT code with r²SCAN at 0 K, and by O₂ at 1000 K and 1 bar, with free energies from CODATA and the NIST-JANAF tables. Any lower form of its own formula is ignored.", "The remaining notes are on the crystal's structure and ground state.", "In a wide-gap oxide of Ti, V, Nb, Ta, Mo or W, the gap in r²SCAN is typically 0 to 15% below the measured edge of absorption, by our tests."], "values": {"host_band_gap_eV": 5.12, "p_type_limit_above_valence_band_eV": 1.37, "n_type_limit_below_conduction_band_eV": 1.11, "growth_for_these_limits": "the best for each doping"}, "structure": {"cell": {"a": 8.307}, "sites": [["Ba", "8c", 0.25, 0.25, 0.25], ["In", "4a", 0, 0, 0], ["Nb", "4b", 0.5, 0.5, 0.5], ["O", "24e", 0.2603, 0, 0]], "relaxed_in": "r²SCAN", "starting_structure": "a calculated one from the Materials Project"}, "ground_state": {"method": "r²SCAN", "program": "our DFT code", "energy_above_hull_meV_per_atom": 0, "magnetic_order": "none"}, "notes_on_the_results": {"notes": ["The limits are from vacancies of Ba, In, Nb and O; interstitial Ba, In, Nb and O; the antisites O on Ba, O on Nb, O on In, Ba on O, Nb on O, Nb on Ba, Nb on In, In on O, In on Ba, Ba on In and In on Nb. Net charges are in brackets, with any spin. With its electrons paired, each is taken at its usual charges, or, if it has none, at growing charges of both signs, up to one that is too great for it, and beyond 4 only as far as its ions' full charges lead. Unpaired electrons are tried where one of those states has a level for them. A listed state needn't be the defect's stable one anywhere in the gap, and at a high charge may include carriers that the host traps beside it. The supercell has 60 atoms, and its images lie 10.2 Å apart. There, at one mean-value k-point, away from Γ, VASP relaxed 121 defect structures with PBEsol, and then, with r²SCAN, each defect's best at each charge that it held. A relaxation stops, often at its first step in the second functional, once it is predicted to gain under 4 meV more in the first or 8 meV in the second, and that gain is counted. One that runs out of steps may have up to 50 meV left. The size correction (after Kumagai and Oba) uses a static permittivity of 29.", "The formation energies and limits are from single points in our DFT code with r²SCAN, at the same k-point, on the structures that VASP relaxed in that functional. The elements' energies are our DFT code's too, as the chemical potentials are. The structures, the spins and the orbitals that decide which states count are VASP's. So are r²SCAN's own gap and band edges above.", "p-type limit: 1.37 eV, counted from the valence-band top into the gap. With the Fermi level there, Nb on In (2+) costs nothing. This is in the growth that favours p-type doping most, with chemical potentials, counted from the elements at 0 K, of −4.65 eV for Ba, −3.07 eV for In, −10.07 eV for Nb and −1.10 eV for O, in equilibrium with O₂ gas at 1000 K and 1 bar, solid Ba₄InNbO₈ (structure by analogy) and solid BaIn₂O₄ from OQMD. The limit depends on how stable solid Ba₄InNbO₈ and solid BaIn₂O₄ really are, for which only a predicted structure was used.", "In that growth, with the Fermi level at the valence-band top, the formation energies, in the order in which the donors would pin it, are −2.75 eV for Nb on In (2+), −2.18 eV for the O vacancy (2+), an uncertain amount for In on O (5+), an uncertain amount for Nb on O (7+), 0.53 eV for interstitial In (3+), an uncertain amount for interstitial Nb (5+), an uncertain amount for Nb on O (6+, spin 1/2), 1.10 eV for Ba on O (4+), 1.13 eV for In on O (4+, spin 1/2), 1.52 eV for Nb on Ba (3+), an uncertain amount for interstitial Nb (4+, spin 1/2), 0.93 eV for the O vacancy (+, spin 1/2), 2.94 eV for In on O (3+), an uncertain amount for Nb on O (5+), 1.36 eV for Nb on In (+, spin 1/2), 4.86 eV for Ba on O (3+, spin 1/2), 1.69 eV for In on Ba (+), 7.21 eV for Nb on O (4+, spin 1/2), 4.18 eV for interstitial Ba (2+), 4.19 eV for Nb on Ba (2+, spin 1/2), 4.21 eV for interstitial In (2+, spin 1/2), 6.58 eV for In on O (2+, spin 1/2), 9.91 eV for Nb on O (3+), 5.34 eV for O on In (+), 12.95 eV for Nb on O (2+, spin 1/2), 7.09 eV for O on Nb (+, spin 1), 7.50 eV for interstitial In (+), 8.33 eV for interstitial Ba (+, spin 1/2), 9.85 eV for In on O (+) and 16.60 eV for Nb on O (+, spin 1). Where an amount is called uncertain, the potentials at the distant atoms, on which its correction for the supercell's size is aligned, disagree among themselves. For Ba on O (2+) there is only a rough estimate from PBEsol, by which it would pin the Fermi level later. Nb on In (2+) has 6 O at 2.03 Å, where In had 6 O at 2.16 Å.", "n-type limit: 1.11 eV, counted from the conduction-band bottom into the gap. With the Fermi level there, the In vacancy (3−) costs nothing. This is in the growth that favours n-type doping most, with chemical potentials, counted from the elements at 0 K, of −2.61 eV for Ba, 0.00 eV for In, −2.95 eV for Nb and −3.48 eV for O, in equilibrium with elemental In, solid Ba₅Nb₄O₁₅ from the Materials Project and solid BaIn₇ (structure by analogy).", "In that growth, with the Fermi level at the conduction-band bottom, the formation energies, in the order in which the acceptors would pin it, are −3.33 eV for the In vacancy (3−), −1.76 eV for In on Nb (2−), −1.32 eV for the Ba vacancy (2−), −2.18 eV for the Nb vacancy (5−), −0.89 eV for O on Ba (4−), 0.20 eV for interstitial O (2−), 1.09 eV for the Nb vacancy (4−, spin 1/2), 1.17 eV for O on In (4−, spin 1/2), 1.17 eV for O on In (3−), 1.25 eV for O on Ba (3−, spin 1/2), 2.87 eV for O on Nb (5−), 0.61 eV for In on Ba (−), 1.18 eV for Ba on In (−), 5.06 eV for O on Nb (4−, spin 1/2), 3.33 eV for O on Ba (2−), 6.79 eV for In on O (3−), 4.70 eV for O on In (2−, spin 1/2), 7.85 eV for O on Nb (3−), 2.65 eV for interstitial O (−, spin 1/2), 3.00 eV for In on Nb (−, spin 1/2), 10.24 eV for Nb on O (3−), 7.11 eV for In on O (2−, spin 1/2), 10.21 eV for Nb on O (2−, spin 1/2), 10.53 eV for O on Nb (2−, spin 1/2), 7.14 eV for O on Ba (−, spin 1/2), 7.61 eV for In on O (−), 8.45 eV for O on In (−), 10.92 eV for Nb on O (−, spin 1) and 14.12 eV for O on Nb (−, spin 1). Where a defect costs more at a greater charge, by these energies it never takes that charge with the Fermi level in the gap. For a lower form of O on Nb (5−), O on Nb (7−), O on Nb (6−) and O on In (5−) there is only a rough estimate from PBEsol, by which each would pin the Fermi level later. Around the In vacancy (3−), its 6 nearest O (at first 2.16 Å away) move about 0.1 Å outwards.", "Interstitial Ba (3+), O on Ba (2+), O on Ba (+), O on Nb (3+), O on Nb (2+), O on In (3+) and O on In (2+) are left out, since each doesn't hold that charge here, and takes electrons from the valence band or from distant atoms. Ba on O (2−), In on Nb (4−) and In on Nb (3−) are left out, since each doesn't hold that charge here, and gives electrons to the conduction band or to distant atoms. Whether a defect holds a charge was tested only in PBEsol or r²SCAN, so a state that is left out might be held with the Fermi level between r²SCAN's band edge and HSE06's. A hole or an electron in a wide orbital that is made of a band's own states is taken to move with that band's edge from r²SCAN to HSE06. The formation energies above include that change, which is 0.76 eV for In on Nb (−, spin 1/2)."]}, "run_times": {"this_property": ["Our DFT code, r²SCAN single point, 61 runs: from 7 s (10 atoms, 4×4×4 k-mesh) to 2.6 min (60 atoms, 1 k-point, spin-polarised, charged cell) on 4 vCPUs, summing to 48 min.", "Our DFT code, HSE06 single point (10 atoms, 4×4×4 k-mesh): 28 s on 16 vCPUs (AMD EPYC).", "Our DFT code, r²SCAN single point with band energies (10 atoms, 5×5×5 k-mesh, bands at 4 k-points): 13 s on 4 vCPUs (AMD EPYC).", "Our DFT code, r²SCAN DFPT Γ-point phonons, permittivity and Born charges with their ground state (10 atoms, 4×4×4 k-mesh, further k-points of its own for the field's response): 39 s on 4 vCPUs (AMD EPYC).", "pydefect, finite-size charge corrections, 185 runs: 2 to 4 s each on 4 vCPUs, summing to 8.3 min.", "Its runs, timed or not, include those on the perfect crystal, and any on an element, but not those behind its hull of competing phases."]}}